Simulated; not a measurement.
{"formula": "Sr2PtIn2", "space_group": "C2/m", "property": "surface energy and work function", "of": {"face": "(0 0 1)", "termination": "In, with Sr at 1.21 Å beneath it as cut"}, "method": {"name": "r²SCAN on a slab", "program": "dft", "known_error": "In our r²SCAN tests, work functions were 0.2 eV too low on average and up to 0.7 (37 faces of 16 crystals), and five elements' mean surface energies within 21% of measurement; compounds' are untested."}, "notes": ["The surface stress is rough: in our test on one face of a metal, it went from 0.8 to 1.9 N/m with the mesh and the thickness.", "The cut breaks 15.1 Sr–In (3.52 Å), 7.5 In–In (3.31 Å), 7.5 Pt–In (2.86 Å) and 3.8 Sr–Sr (3.91 Å) bonds per nm², for the two new faces together.", "The slab is bare and stoichiometric. A learned potential (PET-OMat) chose its cut and starting positions, from which r²SCAN relaxed it. A reconstruction may have been missed, and no other thickness was tried.", "The values leave out spin–orbit coupling."], "structure": {"cell": {"a": 11.931, "b": 4.449, "c": 12.098, "beta": 113.84}, "sites": [["Sr", "4i", 0.0092, 0, 0.1649], ["Sr", "4i", 0.1927, 0, 0.6228], ["Pt", "4i", 0.3057, 0, 0.1762], ["In", "4i", 0.3161, 0, 0.9444], ["In", "4i", 0.4778, 0, 0.6152]], "relaxed_in": "r²SCAN", "starting_structure": "a calculated one from the Alexandria database", "slab": {"atoms": 10, "thickness_A": 11.1, "surface_cell": {"a": 4.45, "b": 6.37, "gamma": 110.5}}}, "values": {"surface_energy_J_per_m2": 0.74, "work_function_eV": 3.46, "tensile_surface_stress_averaged_over_directions_N_per_m": 0.2, "outer_atoms_move_out_from_slab_middle_A": {"In": -0.22}}, "ground_state": {"method": "r²SCAN", "program": "dft", "energy_above_hull_meV_per_atom": 35, "magnetic_order": "none"}, "notes_on_the_results": {"notes": ["Another cut of this face gives 0.67 J/m²."]}, "run_times": {"this_property": ["The learned potential PET-OMat, first guess at the structure, which DFT may not use (10 atoms): 8 s on 4 vCPUs (AMD EPYC).", "The learned potential PET-OMat, screening and relaxations of candidate slabs, 3 runs (at most 112 atoms): from 54 s (1 face) to 2.6 min (14 faces) on 16 vCPUs, summing to 4.5 min.", "r²SCAN relaxation in a fixed cell, 4 runs (cell with vacuum): from 15 s (10 atoms, 81 k-points, 4 steps) to 2.3 min (30 atoms, 36 k-points, 5 steps) on 16 vCPUs (Intel Xeon), summing to 4.2 min.", "r²SCAN single point, 7 runs: from 19 s (10 atoms, 169 k-points, cell with vacuum) to 70 s (10 atoms, 780 k-points) on 16 vCPUs, summing to 5.0 min.", "Together these used 3.7 vCPU-hours.", "These runs were for 4 cuts of its faces together."]}}